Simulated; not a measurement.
{"formula": "Eu2Ta2O7Cl2", "space_group": "C2/m", "property": "Bader charges", "method": {"name": "r²SCAN, with Bader's analysis of the density", "program": "our DFT code", "known_error": "In our tests on over 100 crystals, our DFT code's and VASP's mean charges of an element differed by 0.01 e in the median, and by about 0.3 e at most, in perchlorates, where our DFT code's match a calculation with all the electrons."}, "notes": ["Sites are numbered by element in the order of the structure's list, and are given only where an element's atoms differ by 0.05 e or more.", "A Bader charge is not an oxidation state: in a salt it's usually smaller, and in an alloy it also counts how the atoms share the space.", "Our own script averages the atoms' charges, and gives any maximum of the density on a bond between two like atoms of a non-metal or metalloid to those atoms.", "The values leave out spin–orbit coupling.", "The remaining notes are on the crystal's structure and ground state.", "r²SCAN puts Eu's filled 4f levels too high, which narrows the gap of a compound of divalent Eu or closes it, and its volume can be 5% too small. It also binds trivalent Eu too weakly, by about 0.6 eV for each Eu atom beyond its usual error, in our test against measurement.", "Beside the open 4f shell of trivalent Ce, Eu or Yb, the gap in r²SCAN usually opens at the 4f levels, and was 4 to 8 times too narrow in our tests on five oxides.", "r²SCAN can choose the wrong magnetic order, or give one to a crystal that really has none."], "caution": "The crystal's structure or ground state is in some doubt; see the notes after the results.", "values": {"mean_charges_e": {"Eu": 2.11, "Ta": 3.03, "O": -1.26, "Cl": -0.73}, "charges_of_unlike_sites_e": {"O1": -1.2, "O2": -1.28, "O3": -1.27, "O4": -1.26}, "mean_basin_volumes_Å3": {"Eu": 14.9, "Ta": 9.3, "O": 12.9, "Cl": 24.8}}, "structure": {"cell": {"a": 15.417, "b": 3.9, "c": 6.853, "beta": 114.01}, "sites": [["Eu", "4i", 0.3051, 0, 0.3372], ["Ta", "4i", 0.0344, 0, 0.3007], ["O", "2a", 0, 0, 0], ["O", "4i", 0.0808, 0, 0.6558], ["O", "4i", 0.1765, 0, 0.4371], ["O", "4i", 0.4511, 0, 0.6583], ["Cl", "4i", 0.3208, 0, 0.9336]], "relaxed_in": "r²SCAN", "starting_structure": "a calculated one, made by putting other elements into a structure from the Materials Project or the Crystallography Open Database and relaxing it with the learned potential PET-OMat"}, "ground_state": {"method": "r²SCAN", "program": "our DFT code", "energy_above_hull_meV_per_atom": 5, "magnetic_order": "ferromagnetic", "kind_of_order_is_decided_in_this_method": false}, "notes_on_the_results": {"notes": ["The remaining notes are on the crystal's structure and ground state.", "Its Eu has a moment of about 6 μB, which marks it as trivalent, or nearly so. The real trivalent ion has no moment in its ground state, since its orbital moment, which is left out here, cancels its spin. r²SCAN also puts its one empty majority-spin 4f level at or just above the Fermi level, which closes any real gap or makes it far too narrow.", "The magnetic order is undecided, since the lowest states are too close to rank with confidence.", "The gap depends on the order: in r²SCAN and on the same k-points, another state, with opposed spins and no net moment, has a gap that is 0.06 eV wider."]}, "run_times": {"this_property": ["Our DFT code, r²SCAN single point with Bader charges (13 atoms, 192 k-points, spin-polarised): 60 s on 16 vCPUs (Intel Xeon)."]}}